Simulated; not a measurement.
{"subject": "Segregation of F as an interstitial to the (011) twin boundary of NiSi (MnP type)", "series": ["Guests as interstitials at the (011) twin boundary of NiSi (MnP type), in which the guest changes", "F as an interstitial at the grain boundaries of NiSi (MnP type), in which the boundary changes"], "method": "Plane-wave PAW r²SCAN, at a cutoff of 570 eV, with no spin–orbit coupling, zero-point energy or entropy. The periodic cell has 160 sites and one guest for every 0.66 nm² of the boundary, 8.3 Å from its images. Its size is fixed, and its second boundary, whose atoms are held, is 14.4 Å away. The learned potential PET-MAD proposed forms at the boundary from 59 starts. r²SCAN relaxed 9 of those forms, mostly the likeliest to be lowest. The perfect crystal, in a cell of 96 sites, was searched likewise. Throughout, the perfect crystal included, the guest is an added atom. It may prefer another sort of site, which isn't compared here. A guest beside a vacancy wasn't tried, and a large one may lie lower there. Relaxations ran to 0.015 eV/Å, looser than the program's default, on 6 k-points with a Gaussian smearing of 0.25 eV. Each energy is a single point on 31 k-points, at a smearing of 0.15 eV, with a search for lower electronic states, extrapolated to no smearing. In those the program solves a few k-points and interpolates to the rest, which isn't its default, and the search's trials take a coarser mesh. The other cells' meshes are about as dense. The other methods are such single points on r²SCAN's lowest structures, scaled to their own volume of NiSi: PBEsol (510 eV, lengths × 0.9978) and RPBE (510 eV, lengths × 1.0162). Neighbours are an element's atoms up to 1.25 times as far as its nearest. A segregation energy is a form's energy less that of the guest's lowest form in the perfect crystal, so a negative one means that the boundary binds it. Whether the guest would dissolve or precipitate isn't tested.", "known_errors": "In our tests on 6 cases in conducting compounds, twice the area moved the lowest segregation energy by 0.03 eV on average (3% of the mean size, and at most 0.05 eV), and the change in the work of separation by 0.02 eV on average (2% of the mean size, and at most 0.03 eV). Harder searches on other potentials found a form over 0.05 eV lower, in the bulk or at the boundary, in 1 of 20 random cases, and on the faces in 1 of 20. The wider cells were of NiAl, RuAl and TiN, the searches were in those, ZrN and TaN, and neither had a silicide or an antisite. An added guest in a conducting compound has many forms. ", "lab_check": "Too few measurements could be compared to pass or fail our segregation energies in conducting compounds. Against the only one, a loosely measured free energy in NiAl, r²SCAN bound the guest too strongly, by 438% of the measured size.", "clean_boundary": {"method": "r²SCAN", "crystal": "MnP type", "disorientation_deg": 62.13, "energy_J_m2": 0.279, "excess_volume_A": 0.04, "work_of_separation_J_m2": 3.16, "roomiest_hole_radius_A": 1.95, "roomiest_hole_radius_in_the_bulk_A": 1.93, "repeat_in_coincidence_cells": 1, "found_by": "A search of 854 trials on interatomic potentials, ranked by the learned PET-MAD, varied the grains' slide, the boundary's number of atoms and its repeat, at the crystal's composition. r²SCAN relaxed the lowest candidates, and this is the lowest of those that ended soundly, or the simplest that ties with it."}, "doubts": ["Some of these results are doubtful; see the notes after them."], "in_the_perfect_crystal": [{"form": "interstitial", "r²SCAN": {"nearest_site_of_the_clean_cell_A": 0.79, "guest_to_neighbours_A": {"Si": [1.63], "Ni": [1.98, 2.13]}, "guest_Voronoi_volume_A3": 11.4, "largest_move_of_the_host_A": 0.86, "guest_Bader_charge_e": -0.93}}, {"form": "interstitial", "r²SCAN": {"nearest_site_of_the_clean_cell_A": 1.02, "guest_to_neighbours_A": {"Si": [1.67], "Ni": [2.0, 2.15, 2.15]}, "guest_Voronoi_volume_A3": 11.0, "largest_move_of_the_host_A": 0.65, "guest_Bader_charge_e": -0.93, "above_the_lowest_eV": 0.11}}], "at_the_boundary": [{"form": "interstitial, 1.8 Å from the plane", "such_places_per_nm2": 12.05, "r²SCAN": {"nearest_site_of_the_clean_cell_A": 0.83, "guest_to_neighbours_A": {"Si": [1.63], "Ni": [2.02, 2.09]}, "guest_Voronoi_volume_A3": 12.1, "largest_move_of_the_host_A": 0.83, "guest_Bader_charge_e": -0.92, "segregation_energy_eV": -0.55}}, {"form": "interstitial, 1.0 Å from the plane", "such_places_per_nm2": 12.05, "r²SCAN": {"nearest_site_of_the_clean_cell_A": 1.15, "guest_to_neighbours_A": {"Si": [1.69], "Ni": [2.08, 2.1, 2.19]}, "guest_Voronoi_volume_A3": 11.2, "largest_move_of_the_host_A": 0.58, "guest_Bader_charge_e": -0.92, "segregation_energy_eV": -0.49}}, {"form": "interstitial, 1.0 Å from the plane", "such_places_per_nm2": 12.05, "r²SCAN": {"nearest_site_of_the_clean_cell_A": 0.9, "guest_to_neighbours_A": {"Si": [1.69], "Ni": [2.05, 2.25, 2.43]}, "guest_Voronoi_volume_A3": 11.5, "largest_move_of_the_host_A": 1.01, "guest_Bader_charge_e": -0.92, "segregation_energy_eV": -0.37}}, {"form": "interstitial, 1.9 Å from the plane", "such_places_per_nm2": 12.05, "r²SCAN": {"nearest_site_of_the_clean_cell_A": 1.09, "guest_to_neighbours_A": {"Si": [1.67], "Ni": [1.98, 2.13, 2.37]}, "guest_Voronoi_volume_A3": 11.2, "largest_move_of_the_host_A": 0.58, "guest_Bader_charge_e": -0.93, "segregation_energy_eV": -0.32}}, {"form": "interstitial, 1.0 Å from the plane", "such_places_per_nm2": 12.05, "r²SCAN": {"nearest_site_of_the_clean_cell_A": 0.82, "guest_to_neighbours_A": {"Si": [1.67], "Ni": [2.02, 2.33]}, "guest_Voronoi_volume_A3": 11.4, "largest_move_of_the_host_A": 0.87, "guest_Bader_charge_e": -0.93, "segregation_energy_eV": -0.31}}, {"form": "interstitial, 1.1 Å from the plane", "such_places_per_nm2": 12.05, "r²SCAN": {"nearest_site_of_the_clean_cell_A": 0.9, "guest_to_neighbours_A": {"Si": [1.64], "Ni": [1.96, 2.18]}, "guest_Voronoi_volume_A3": 11.7, "largest_move_of_the_host_A": 0.77, "guest_Bader_charge_e": -0.92, "segregation_energy_eV": -0.23}}], "lowest_form": {"segregation_energy_eV": {"r²SCAN": -0.55}, "agreement": "In r²SCAN the boundary binds the guest."}, "cohesion": {"method": "The cell is parted at the weakest cut that was found for the clean boundary (others may be as weak) by 13 Å of vacuum, with a dipole correction, and relaxed. The change in the work of separation is the guest's energy on the faces less that in its lowest form at the boundary (Rice and Wang's measure), so a positive one strengthens it and a negative one embrittles it. This is ideal brittle parting, with no plasticity, and it matters only as far as the guest gathers there. r²SCAN relaxed 1 of the potential's forms on the faces.", "lab_check": "Too few measurements could be compared to pass or fail our changes to cohesion in conducting compounds. r²SCAN had the right sign for 0 of 2 guests that mechanical tests find to strengthen NiAl's boundaries, or for 2 of 2 with the guest left where the cut finds it. No other compound was checked.", "with_the_guest_in_its_lowest_form_on_or_just_under_either_face": {"form": "added, 1.6 Å beyond the outermost plane of a face that ends in Si", "r²SCAN": {"guest_to_neighbours_A": {"Si": [1.6]}, "largest_move_of_the_host_A": 0.07, "guest_Bader_charge_e": -0.88, "change_in_work_function_eV": 0.3, "segregation_energy_eV": -5.34}, "change_in_work_of_separation_eV_per_guest": {"r²SCAN": -4.79}, "at_this_coverage": {"r²SCAN": {"J_m2": -1.16, "percent_of_the_clean_work": -36.6}}, "agreement": "In r²SCAN it lowers the work of separation of the boundary."}, "with_the_guest_left_where_that_cut_finds_it": "the same form"}, "structure": {"about": "The lowest form at the boundary, relaxed in r²SCAN, in Å, from the guest outwards. The boundary is normal to z.", "cell": [[5.111, 6.496, 0.0], [-5.111, 6.496, 0.0], [0.0, 0.0, 28.746]], "atoms": "F 0.00 0.00 0.00; Si -0.05 -0.08 -1.63; Ni 1.23 0.28 1.57; Ni -1.63 -0.34 1.26; Si 2.13 -1.70 0.15; Si 0.12 -1.68 2.15; Si -0.60 1.55 2.21; Ni -1.71 1.30 -1.92; Ni 0.98 -2.08 -1.84; Ni 0.88 1.89 -2.10; Si -2.55 1.56 0.18; Ni -1.68 -1.45 -2.13; Si 2.61 1.68 0.27; Ni 0.93 2.95 0.99; Si -0.67 3.13 -0.81; Si -0.75 -3.24 -0.84; Si 2.01 -0.05 -2.82; Si -3.10 -1.63 0.15; Ni -1.59 -2.94 1.34; Ni 0.95 -3.50 0.89; Ni 3.64 -0.27 0.97; Ni -1.57 3.45 1.34; Si -2.53 -0.02 3.18; Ni 3.53 1.26 -1.72; Si 2.72 -0.04 3.13; Si 0.00 -1.61 -3.87; Ni 3.54 -1.40 -1.78; Ni 0.99 1.27 3.93; Si -0.69 1.69 -3.89; Ni -4.11 0.26 1.30; Si -3.36 -0.05 -2.79; Ni 1.06 -1.40 4.22; Ni -1.53 -1.99 3.86; Si 1.91 3.21 3.07; Ni -1.68 -0.28 -4.55; Si 1.92 -3.30 3.03; Ni 0.95 4.47 -1.80; Ni -1.61 1.86 4.26; Si 2.60 3.10 -2.82; Si -2.47 3.22 -2.82; Ni 0.93 0.28 -4.90; Si -0.63 -0.10 4.97; Ni 0.93 -4.63 -1.80; Si -5.01 -0.06 -0.81; Si 0.07 4.82 2.10; Si -0.60 -4.86 2.10; Ni 1.01 2.95 -4.58; Ni 3.47 -0.31 -4.61; Ni 3.52 1.86 4.21; Ni 1.00 -3.52 -4.53; Si 0.09 3.15 5.00; Ni -1.57 -2.97 -4.88; Si 0.08 -3.33 4.97; Ni -1.51 4.49 3.88; Si -0.04 4.86 -3.79; Si -0.61 -4.89 -3.74; Si 1.87 -1.65 -5.70; Ni -1.57 3.54 -4.96; Si -2.56 1.59 -5.69; Si 2.61 1.59 -5.68; Si 1.93 1.55 5.98; Ni -4.22 0.27 -4.91; Ni 0.93 -5.21 3.88; Si -2.48 -1.71 5.94; Si -0.68 -0.03 -6.62; Ni 1.02 5.09 4.22; Si 4.47 -0.10 5.00; Si 2.64 -1.72 5.95; Si -3.24 -1.66 -5.67; Ni 0.96 -0.41 6.71; Si -3.22 1.54 5.96; Ni -1.60 0.18 7.04; Si 0.04 -3.29 -6.62; Si 0.05 3.22 -6.66; Ni -1.53 2.84 6.72; Ni 1.00 1.27 -7.41; Ni 1.03 -3.06 7.05; Ni -1.51 -3.65 6.72; Ni -1.63 -1.98 -7.41; Ni 3.52 0.17 7.06; Ni -4.16 -0.42 6.73; Ni 1.04 3.43 7.07; Ni 0.92 -1.40 -7.77; Si 0.08 1.48 7.84; Si 4.43 -0.03 -6.67; Si -0.66 -1.76 7.84; Ni -1.56 1.85 -7.76; Ni 3.47 -1.98 -7.43; Ni -4.11 1.26 -7.43; Ni 3.56 1.86 -7.76; Si -2.50 -0.10 -8.52; Si 2.60 -0.09 -8.53; Si 1.92 -0.16 8.79; Si -0.66 4.72 7.85; Si 1.88 3.15 -8.52; Si 0.08 -5.02 7.84; Ni 0.92 5.10 -7.77; Si 1.87 -3.35 -8.52; Si -3.19 -0.16 8.79; Si 0.05 1.53 -9.49; Si -2.50 3.09 8.79; Si -0.68 -1.72 -9.49; Si 2.62 3.09 8.79; Ni -1.53 1.16 9.54; Ni 0.95 -2.09 9.55; Ni 1.04 1.71 9.94; Ni -1.63 -1.54 9.94; Ni 3.58 1.16 9.55; Ni 1.00 -0.42 -10.26; Ni 0.95 4.41 9.55; Ni 3.48 -1.54 9.94; Si -0.01 -0.21 10.64; Si -0.68 4.78 -9.50; Ni -1.55 0.18 -10.59; Si 0.05 -4.96 -9.50; Ni -1.63 2.83 -10.25; Ni -1.63 -3.66 -10.26; Ni -4.10 -0.41 -10.26; Ni 0.93 -3.07 -10.59; Ni 1.05 -4.79 9.94; Si -0.59 3.04 10.64; Ni 0.93 3.42 -10.59; Ni 3.56 0.17 -10.60; Si -0.59 -3.46 10.64; Si 1.88 1.47 -11.38; Si -2.49 -1.77 -11.38; Si 2.62 -1.78 -11.38; Si -3.23 1.47 -11.38; Si 1.86 -1.74 11.65; Si -2.45 1.51 11.65; Si 2.66 1.51 11.65; Si -3.25 -1.74 11.65; Si 0.04 -0.16 -12.33; Si -0.01 6.28 10.64; Ni 0.98 0.23 12.60; Ni -1.57 -0.42 12.60; Si -0.65 3.08 -12.32; Si -0.65 -3.41 -12.33; Ni 0.98 2.83 12.60; Ni -1.57 -3.02 12.60; Ni 3.54 -0.42 12.60; Ni 0.98 -3.67 12.60; Ni -1.57 3.48 12.60; Ni -1.62 1.16 -13.08; Ni -4.13 0.23 12.60; Ni 1.01 -2.09 -13.08; Ni 3.49 1.16 -13.08; Ni 0.92 1.71 -13.48; Ni -1.52 -1.54 -13.48; Si -0.70 1.51 13.55; Si 0.10 -1.74 13.55; Ni 1.02 4.40 -13.08; Si 0.04 6.33 -12.33; Ni 3.59 -1.54 -13.47; Si 1.97 -0.21 -14.18; Ni 0.92 -4.79 -13.48; Si 0.10 4.75 13.55; Si -0.70 -4.99 13.55; Si -3.14 -0.21 -14.18; Si 2.55 3.04 -14.18; Si -2.56 3.04 -14.18"}, "notes_on_the_results": {"doubts": ["In PBEsol and RPBE, at the boundary, there's no value. Another form or spin state lies over 0.05 eV below r²SCAN's lowest there, in those methods."]}, "run_times": ["relaxations with the learned potential PET-MAD, which propose the guest's sites, 4 runs (96 to 160 atoms): 252 to 449 s each on 16 vCPUs (AMD EPYC, Intel Xeon).", "r²SCAN relaxation, 11 runs (96 to 97 atoms): 163 to 411 s each on 8 vCPUs (AMD EPYC, Intel Xeon).", "r²SCAN single point, with a search for lower electronic states, in the DFT code, 3 runs (96 to 97 atoms): 541 to 1,703 s each on 8 vCPUs (AMD EPYC, Intel Xeon).", "PBEsol stresses of the perfect crystal, for its lattice, in the DFT code (8 atoms): 54 s on 16 vCPUs (AMD EPYC).", "PBEsol single point, with a search for lower electronic states, in the DFT code, 2 runs (96 to 97 atoms): 291 to 304 s each on 8 vCPUs (AMD EPYC).", "RPBE stresses of the perfect crystal, for its lattice, in the DFT code (8 atoms): 49 s on 16 vCPUs (AMD EPYC).", "RPBE single point, with a search for lower electronic states, in the DFT code, 2 runs (96 to 97 atoms): 344 to 359 s each on 8 vCPUs (AMD EPYC).", "r²SCAN relaxation, 20 runs (160 to 161 atoms): 191 to 505 s each on 16 vCPUs (AMD EPYC, Intel Xeon).", "r²SCAN single point, with a search for lower electronic states, in the DFT code, 7 runs (160 to 161 atoms): 834 to 965 s each on 16 vCPUs (AMD EPYC).", "PBEsol single point, with a search for lower electronic states, in the DFT code, 4 runs (160 to 161 atoms): 24 to 37 s each on one H200.", "RPBE single point, with a search for lower electronic states, in the DFT code, 4 runs (160 to 161 atoms): 28 to 44 s each on one H200.", "r²SCAN relaxation, 2 runs (160 atoms): 18 to 19 s each on one H200.", "r²SCAN single point, with a search for lower electronic states, in the DFT code, 2 runs (160 to 161 atoms): 90 to 96 s each on one H200."]}